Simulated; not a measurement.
{"formula": "LaPdZn2In", "space_group": "Imm2", "property": "plasma frequency and Fermi velocity", "method": {"name": "r²SCAN", "program": "The DFT code and BoltzTraP2 26.3.1", "known_error": "In our tests on 28 metals, its plasma frequencies missed the measured ones by 13% in the median and were mostly too high, most of all in the magnets Fe and FeSn, at 1.7 and 2.6 times the measured."}, "notes": ["BoltzTraP2 interpolated the bands from 322 irreducible k-points. The sums over the Fermi surface are at 300 K, without spin–orbit coupling. The plasma frequency is Drude's, unscreened. All electrons are taken to have one mean free path λ, which isn't calculated. Correlations that make electrons heavier are left out."], "values": {"plasma_frequency_eV": 5.26, "rms_fermi_velocity_1e5_m_per_s": 6.01, "resistivity_times_mean_free_path_1e-16_ohm_m2": 11.2, "lowest_plasma_frequency_eV": 4.52, "highest_plasma_frequency_eV": 5.9, "resistivity_times_mean_free_path_along_best_axis_1e-16_ohm_m2": 8.99, "resistivity_times_mean_free_path_along_worst_axis_1e-16_ohm_m2": 16.2}, "structure": {"cell": {"a": 4.293, "b": 4.2, "c": 11.694}, "sites": [["La", "2a", 0, 0, 0], ["Pd", "2a", 0, 0, 0.3966], ["Zn", "2a", 0, 0, 0.6122], ["Zn", "2b", 0, 0.5, 0.7553], ["In", "2b", 0, 0.5, 0.2514]], "relaxed_in": "r²SCAN", "starting_structure": "a calculated one from the Alexandria database"}, "ground_state": {"method": "r²SCAN", "program": "dft", "energy_above_hull_meV_per_atom": 66, "magnetic_order": "none"}, "notes_on_the_results": {"notes": ["The plasma frequency is 5.90 eV along b, 5.29 along a and 4.52 along c, with a root mean square of 5.26. On their own k-mesh, these sums have 0.62 states per eV and atom at the Fermi level.", "The resistivity times λ is 8.99 × 10⁻¹⁶ Ω m² along b, 10.6 along a and 16.2 along c, with a harmonic mean of 11.2."]}, "run_times": {"this_property": ["r²SCAN single point with band energies, 3 runs (5 atoms, 400 k-points): from 24 s (bands at 130 k-points) to 67 s (bands at 322 k-points) on 4 vCPUs (Intel Xeon), summing to 2.5 min.", "BoltzTraP2, band interpolation and Boltzmann transport, 2 runs (5 atoms, 5 bands): 6 s (322 irreducible k-points) and 7 s (130 irreducible k-points) on 4 vCPUs (AMD EPYC).", "Together these used 11 vCPU-minutes."]}}